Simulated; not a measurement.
{"formula": "Mg2Zr7", "space_group": "P-31m", "property": "electric field gradients and quadrupole couplings", "method": {"name": "r²SCAN", "program": "dft", "known_error": "In our tests on 74 crystals, none a known magnet or with a U, 83 quadrupole couplings lay typically 10% from the measured ones, but small ones can be far off, and in four salts with nearly degenerate d orbitals Fe's Mössbauer splittings were mostly 1.6 to 3 times too large."}, "notes": ["The gradients are for atoms at rest. Vzz is the tensor's principal value of largest size. A coupling is the size of eQVzz/h, for the isotope's tabulated quadrupole moment Q (Stone, IAEA, INDC(NDS)-0833, 2021). A site's number counts its element's sites in the structure's order.", "The gradients are those of the magnetic state, whose order, uneven filling of the orbitals or slight distortion can give a site a gradient or an asymmetry that the structure's symmetry forbids. Where it makes a site's atoms differ, the largest is given. An NQR line leaves out the hyperfine field of that order, which would split it.", "The remaining notes are on the crystal's structure and ground state.", "r²SCAN can give a metal moments that are too large, or that the real one lacks, and can choose the wrong order."], "caution": "Some of these results are doubtful; see the notes after them.", "structure": {"cell": {"a": 5.599, "c": 7.765}, "sites": [["Mg", "2c", "1/3", "2/3", 0], ["Zr", "1a", 0, 0, 0], ["Zr", "6k", 0.3334, 0, 0.3383]], "relaxed_in": "r²SCAN", "starting_structure": "a calculated one from the Alexandria database"}, "values": {"sites": {"Mg": {"Vzz_1e21_V_per_m2": -1.07, "asymmetry": 0.0, "Vzz_axis": "along c", "isotope": "25Mg", "quadrupole_coupling_size_MHz": 5.14, "highest_NQR_line_MHz": 1.54}, "Zr1": {"Vzz_1e21_V_per_m2": -3.53, "asymmetry": 0.0, "isotope": "91Zr", "quadrupole_coupling_size_MHz": 15.0, "highest_NQR_line_MHz": 4.51}, "Zr2": {"Vzz_1e21_V_per_m2": 3.85, "asymmetry": 0.28, "isotope": "91Zr", "quadrupole_coupling_size_MHz": 16.4, "highest_NQR_line_MHz": 4.84}}}, "ground_state": {"method": "r²SCAN", "program": "dft", "energy_above_hull_meV_per_atom": 109, "magnetic_order": "antiferromagnetic"}, "notes_on_the_results": {"notes": ["At Zr1 and Zr2, a coarser mesh of k-points may change the gradient by up to a quarter, or by 0.04 × 10²¹ V/m² where it is small."]}, "run_times": {"this_property": ["r²SCAN single point with electric field gradients, 2 runs (18 atoms, spin-polarised): 22 s (294 k-points) and 27 s (576 k-points) on 16 vCPUs (AMD EPYC)."]}}